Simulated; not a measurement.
{"formula": "ScGeTe3", "space_group": "P2_1/m", "property": "relaxed structure and formation energy", "method": {"name": "r²SCAN+rVV10", "program": "dft"}, "notes": ["The values with spin–orbit coupling rest on a further run, with no atom moved. All the others leave it out.", "The hull is built from a list of measured and predicted phases of these elements, in the same method. Most of those were relaxed by a learned potential and then loosely by DFT, which in a few left the potential's cell as it was.", "In our tests the cohesive energies of 22 transition metals missed by 0.4 eV per atom on average, and a compound carries its elements' errors in proportion.", "The states at the Fermi level are averaged over about 0.1 eV.", "A label such as Te1 counts that element's sites, in the structure's order.", "The formation energy is relative to hcp Sc (ferromagnetic in r²SCAN+rVV10, unlike the real metal; the moments lower that metal by about 40 meV per Sc atom), diamond Ge and trigonal Te.", "Our list of phases has no other structure of this formula, so none was compared."], "structure": {"cell": {"a": 6.945, "b": 4.152, "c": 10.236, "beta": 98.31}, "sites": [["Sc", "2e", 0.1151, 0.25, 0.1498], ["Ge", "2e", 0.2927, 0.25, 0.5372], ["Te", "2e", 0.5182, 0.25, 0.3152], ["Te", "2e", 0.7396, 0.25, 0.0017], ["Te", "2e", 0.9542, 0.25, 0.6562]], "relaxed_in": "r²SCAN+rVV10", "before_relaxation": {"source": "a calculated one from the Alexandria database", "space_group": "P2_1/m", "cell": {"a": 7.135, "b": 4.222, "c": 10.004, "beta": 97.5}, "sites": [["Sc", "2e", 0.1274, 0.25, 0.1473], ["Ge", "2e", 0.2901, 0.25, 0.5353], ["Te", "2e", 0.5183, 0.25, 0.3106], ["Te", "2e", 0.7474, 0.25, 0.0168], ["Te", "2e", 0.9454, 0.25, 0.6585]]}}, "values": {"formation_energy_eV_per_atom": -0.648, "energy_above_hull_meV_per_atom": 100, "cohesive_energy_eV_per_atom": 3.81, "band_gap_eV": 0.0, "states_at_fermi_level_per_eV_per_atom": 0.48, "unenhanced_sommerfeld_coefficient_mJ_per_K2_per_mol_of_atoms": 1.13, "density_g_per_cm3": 5.69, "volume_Å3_per_atom": 29.21, "magnetic_order": "none", "formation_energy_with_spin_orbit_eV_per_atom": -0.646, "band_gap_with_spin_orbit_eV": 0.0, "states_at_fermi_level_with_spin_orbit_per_eV_per_atom": 0.51, "dimensions_of_bonding": 3, "is_polar": false, "nearest_neighbours_Å": {"Ge–Te": 2.78, "Sc–Te": 2.82}, "neighbours": {"Sc": "6 Te at 2.82 to 3.06 Å [ScTe₆ octahedron, angles 82 to 98°]", "Ge": "6 Te at 2.78 to 3.19 Å [GeTe₆ octahedron, uneven bonds, angles 80 to 99°]", "Te1": "3 Ge (2 at 2.78 and 1 at 2.94 Å) and 1 Sc at 3.06 Å", "Te2": "3 Sc (1 at 2.82 and 2 at 2.86 Å)", "Te3": "3 Ge (1 at 2.80 and 2 at 3.19 Å) and 2 Sc at 2.96 Å"}, "shortest_distances_of_other_pairs_Å": {"Ge–Ge": 3.72, "Sc–Sc": 3.85, "Sc–Ge": 3.98}, "lowest_mixture_of_other_formulas": [{"formula": "Sc2Te3", "space_group": "Fddd", "share_of_atoms": 0.5, "formation_energy_eV_per_atom": -1.442, "structure_is_from": "the Materials Project"}, {"formula": "GeTe", "space_group": "R-3m", "share_of_atoms": 0.4, "formation_energy_eV_per_atom": -0.069, "structure_is_from": "Alexandria"}, {"formula": "Te", "share_of_atoms": 0.1}], "energy_above_that_mixture_meV_per_atom": 100}, "notes_on_the_results": {"notes": ["DFT reaches this structure both by itself and after a learned potential has taken the relaxation's first steps. No distortion of lower symmetry was looked for, except any that an order of spins or orbitals brings, so the crystal may be unstable against one.", "Through its 6 Te, Sc shares a face with 1 Ge, edges with 4 Sc, and corners with 6 Ge. Through its 6 Te, Ge shares a face with 1 Sc, edges with 6 Ge, and corners with 6 Sc.", "No lower state came from starting with parallel spins."], "on_the_method": {"known_error": "On compounds with a large volume per atom in our tests, it missed measured formation enthalpies by 0.06 eV per atom and volumes by 1.7% on average. Its competing phases and elements may have used any of our builds. Put on one zero, their energies agreed within 0.13 meV per atom in nine of ten, but about one magnetic run in fifty ended in another state."}}, "run_times": {"relaxation_and_ground_state": ["The learned potential PET-MAD, first guess at the structure, which DFT may not use (10 atoms): 15 s on 4 vCPUs (AMD EPYC).", "r²SCAN+rVV10 single point, 3 runs (10 atoms): from 14 s (120 k-points, light settings) to 20 s (36 k-points, spin-polarised) on 4 vCPUs (AMD EPYC), summing to 53 s.", "r²SCAN+rVV10 single point, 3 runs (10 atoms): from 10 s (120 k-points, spin-polarised, light settings) to 12 s (294 k-points) on 16 vCPUs (AMD EPYC), summing to 33 s.", "r²SCAN+rVV10 relaxation, 2 runs (10 atoms): 14 s (48 k-points, 7 steps) and 31 s (120 k-points, 13 steps) on 16 vCPUs (AMD EPYC).", "r²SCAN+rVV10 single point with band energies (10 atoms, 168 k-points, bands at 226 k-points): 17 s on 16 vCPUs (AMD EPYC).", "r²SCAN+rVV10 single point with density of states (10 atoms, 72 k-points, 576-point k-mesh for the density of states): 12 s on 16 vCPUs (AMD EPYC).", "r²SCAN+rVV10+SOC single point with density of states (10 atoms, 72 k-points, 576-point k-mesh for the density of states): 42 s on 16 vCPUs (AMD EPYC).", "Together these used 44 vCPU-minutes."]}}